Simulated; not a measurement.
{"formula": "La2PdZn4Ga3", "space_group": "P-4m2", "property": "optical response and colour of a metal", "method": {"name": "r²SCAN", "program": "dft", "known_error": "In our tests on 21 metals, its reflectance near 633 nm missed the measured one by 4 percentage points in the median, but by 19 to 28 in copper, TiN and AuAl₂, and in an earlier test by 38 in VN."}, "notes": ["The spectrum is that of independent particles, without local fields or spin–orbit coupling. The free electrons' damping isn't calculated, but taken as 0.1 eV. The transitions between bands are smeared by 0.1 eV, and their lifetimes, which would smooth peaks and dips, are left out.", "A reflectance is a flat surface's at normal incidence, and the colour is that of its mirror reflection in daylight. They and ε are means over polarisations. The film is free-standing and has that mean ε, and the sunlight is AM1.5G. The sphere is far smaller than the wavelength, and a value for a range is a mean over photon energy.", "r²SCAN misplaces the f levels of La, so the transitions from or to them are unreliable.", "The lowest plasmon is taken as the first energy at which ε₁ rises through zero with an ε₂ under 2, or under 5 if that zero is sharp. The strongest peak of energy loss can lie far higher. Over 8 eV ε₁ often grazes zero, so the plasmon can be many eV wide, and another zero could have counted. Its energy hasn't been tested against measurement."], "structure": {"cell": {"a": 4.364, "c": 10.221}, "sites": [["La", "2g", 0, 0.5, 0.2483], ["Pd", "1a", 0, 0, 0], ["Zn", "1c", 0.5, 0.5, 0.5], ["Zn", "1d", 0, 0, 0.5], ["Zn", "2g", 0, 0.5, 0.8751], ["Ga", "1b", 0.5, 0.5, 0], ["Ga", "2g", 0, 0.5, 0.6333]], "relaxed_in": "r²SCAN", "starting_structure": "a calculated one from the Alexandria database"}, "values": {"unscreened_plasma_energy_of_free_electrons_eV": 4.24, "least_unscreened_plasma_energy_over_polarisations_eV": 4.11, "polarisation_of_plasmon_and_onset": "none, as they are those of the mean ε", "lowest_plasmon_eV": 12.89, "interband_onset_eV": null, "reflectance_percent": {"450 nm": 52, "550 nm": 59, "633 nm": 59, "650 nm": 60}, "permittivity_at_633_nm": {"ε1": -4.5, "ε2": 22}, "interband_ε2": {"0.5 eV": 75, "0.75 eV": 45, "1 eV": 31, "1.25 eV": 29, "1.5 eV": 26, "2 eV": 21, "3 eV": 12, "5 eV": 7.8}, "plasmonic_quality_−ε1/ε2_at_633_nm": 0.21, "colour_CIELAB": {"L*": 81, "a*": -1, "b*": 5, "C*": 6}, "sunlight_absorbed_by_an_opaque_piece_percent": 39, "daylight_through_a_10_nm_film_percent": 23, "width_of_hyperbolic_range_eV": 0.0, "absorption_of_a_small_sphere_in_water_um2_per_um3": {"400 to 700 nm": 17, "700 to 1350 nm": 4.9}, "mean_interband_ε2_from_800_to_2500_nm": 38}, "ground_state": {"method": "r²SCAN", "program": "dft", "energy_above_hull_meV_per_atom": 34, "magnetic_order": "none"}, "notes_on_the_results": {"notes": ["The free electrons' plasma energy is 4.24 eV (4.3 across c and 4.1 along c). With the transitions between bands, the lowest plasmon lies at 12.89 eV, where the mean ε₁ rises through zero and ε₂, with the free electrons' part, is 0.53.", "The mean ε₂ of the transitions between bands is already over 1 at 0.3 eV, the lowest energy that is looked at, so no onset is given. A clear window, in which it stays under 1 just above the plasmon, is looked for only where the plasmon lies under 5 eV.", "At 633 nm, depending on the polarisation, it reflects 61% across c and 57% along c, a contrast of 4 points.", "The absorption of a small sphere of it in water has no strong, clear peak between 0.5 and 5 eV, but rises to 69 μm² per μm³ by 5 eV. The sphere's plasmon needs ε₁ near −3.5 and a small ε₂.", "From 2.69 eV to 3.32 eV, ε₁ is negative for one polarisation and positive for another, and that is the widest of several such stretches. But to count as hyperbolic it has to be larger in size than ε₂ in both, and no such range is 0.05 eV wide. Within that stretch it comes nearest at 3.20 eV, where ε is −2.2 + 11i across c and 2.6 + 14i along c."]}, "run_times": {"this_property": ["r²SCAN single point with independent-particle optics (10 atoms, 294 k-points, 147-point k-mesh for the optics, 151 bands, k·p interpolation between the k-points): 69 s on 4 vCPUs (AMD EPYC)."]}}